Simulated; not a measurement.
{"formula": "FeGe(BO3)2", "space_group": "P-1", "property": "Bader charges", "method": {"name": "r²SCAN+U (U = 2.5 eV on Fe), with Bader's analysis of the density", "program": "our DFT code", "known_error": "In our tests on over 100 crystals, our DFT code's and VASP's mean charges of an element differed by 0.01 e in the median, and by about 0.3 e at most, in perchlorates, where our DFT code's match a calculation with all the electrons."}, "notes": ["A Bader charge is not an oxidation state: in a salt it's usually smaller, and in an alloy it also counts how the atoms share the space.", "Our own script averages the atoms' charges, and gives any maximum of the density on a bond between two like atoms of a non-metal or metalloid to those atoms.", "The remaining notes are on the crystal's structure and ground state.", "The crystal's structure is within 0.1 Å of space group R-3.", "In our tests on oxides, the gap in r²SCAN with a U missed measured ones by 0.5 eV on average, and was about as often too wide as too narrow.", "r²SCAN+U can choose the wrong magnetic order, or give one to a crystal that really has none.", "With a U, an order of the d orbitals can distort a crystal far more than it really does."], "values": {"mean_charges_e": {"Fe": 1.55, "Ge": 2.61, "B": 2.43, "O": -1.5}, "mean_basin_volumes_Å3": {"Fe": 9.5, "Ge": 6.0, "B": 1.4, "O": 11.9}}, "structure": {"cell": {"a": 4.593, "b": 4.599, "c": 5.547, "alpha": 90.24, "beta": 114.19, "gamma": 119.76}, "sites": [["Fe", "1a", 0, 0, 0], ["Ge", "1g", 0, 0.5, 0.5], ["B", "2i", 0.48, 0.2399, 0.7214], ["O", "2i", 0.1995, 0.9318, 0.7286], ["O", "2i", 0.2049, 0.7321, 0.273], ["O", "2i", 0.4559, 0.526, 0.727]], "relaxed_in": "r²SCAN+U (U = 2.5 eV on Fe)", "starting_structure": "a calculated one from the Alexandria database"}, "ground_state": {"method": "r²SCAN+U", "program": "our DFT code", "energy_above_hull_meV_per_atom": 0, "magnetic_order": "antiferromagnetic"}, "notes_on_the_results": {"notes": ["The remaining notes are on the crystal's structure and ground state.", "The crystal's relaxation began in space group R-3 with 10 atoms in the primitive cell, and didn't keep that symmetry."]}, "run_times": {"this_property": ["Our DFT code, r²SCAN+U single point with Bader charges (20 atoms, 224 k-points, spin-polarised): 46 s on 16 vCPUs (AMD EPYC)."]}}